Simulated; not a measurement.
{"formula": "Zr2TiNi4Sb4", "space_group": "Pm", "property": "plasma frequency and Fermi velocity", "method": {"name": "r²SCAN", "program": "The DFT code and BoltzTraP2 26.3.1", "known_error": "In our tests on 28 metals, its plasma frequencies missed the measured ones by 13% in the median and were mostly too high, most of all in the magnets Fe and FeSn, at 1.7 and 2.6 times the measured."}, "notes": ["BoltzTraP2 interpolated the bands from 1092 irreducible k-points. The sums over the Fermi surface are at 300 K, without spin–orbit coupling. The plasma frequency is Drude's, unscreened. All electrons are taken to have one mean free path λ, which isn't calculated. Correlations that make electrons heavier are left out.", "These are the figures of the magnetic order that is given, and can change much with that order."], "caution": "The crystal's structure or ground state is in some doubt; see the notes after the results.", "values": {"plasma_frequency_eV": 1.49, "rms_fermi_velocity_1e5_m_per_s": 2.04, "resistivity_times_mean_free_path_1e-16_ohm_m2": 48.3, "lowest_plasma_frequency_eV": 0.68, "highest_plasma_frequency_eV": 2.3, "resistivity_times_mean_free_path_along_best_axis_1e-16_ohm_m2": 21.1, "resistivity_times_mean_free_path_along_worst_axis_1e-16_ohm_m2": 223}, "structure": {"cell": {"a": 6.664, "b": 4.106, "c": 7.356, "beta": 93.27}, "sites": [["Zr", "1a", 0, 0, 0], ["Zr", "1b", 0.0369, 0.5, 0.4019], ["Ti", "1a", 0.5342, 0, 0.9289], ["Ni", "1a", 0.3214, 0, 0.2805], ["Ni", "1a", 0.9055, 0, 0.6363], ["Ni", "1b", 0.134, 0.5, 0.7683], ["Ni", "1b", 0.7313, 0.5, 0.1179], ["Sb", "1a", 0.291, 0, 0.6153], ["Sb", "1a", 0.7115, 0, 0.3183], ["Sb", "1b", 0.3136, 0.5, 0.0903], ["Sb", "1b", 0.7492, 0.5, 0.7687]], "relaxed_in": "r²SCAN", "starting_structure": "a calculated one from the Open Quantum Materials Database"}, "ground_state": {"method": "r²SCAN", "program": "dft", "energy_above_hull_meV_per_atom": 134, "magnetic_order": "antiferromagnetic", "kind_of_order_is_decided_in_this_method": false}, "notes_on_the_results": {"notes": ["The plasma frequency is 2.30 eV along b, 0.98 at 2° from a and 0.68 at 2° from the normal to the ab plane, with a root mean square of 1.49. On their own k-mesh, these sums have 0.37 states per eV and atom at the Fermi level.", "The resistivity times λ is 21.1 × 10⁻¹⁶ Ω m² along b, 97.1 along a and 223 normal to the ab plane, with a harmonic mean of 48.3.", "The remaining notes are on the crystal's structure and ground state.", "The magnetic order is undecided, since the lowest states are too close to rank with confidence. DFT often gives a metal weak moments that the real one lacks, so this one's may not be real."]}, "run_times": {"this_property": ["r²SCAN single point with band energies, 11 runs (22 atoms, 224 k-points, spin-polarised): from 1.7 min (bands at 59 k-points) to 5.7 min (bands at 320 k-points) on 16 vCPUs (AMD EPYC), summing to 39 min.", "BoltzTraP2, band interpolation and Boltzmann transport, 4 runs (22 atoms): from 3 s (24 bands, 156 irreducible k-points) to 8 s (24 bands, 1,092 irreducible k-points) on 4 vCPUs (AMD EPYC), summing to 21 s.", "Together these used 10 vCPU-hours."]}}